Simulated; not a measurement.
{"formula": "Zn3GaB6PO12", "space_group": "R3m", "property": "phonon spectrum", "method": {"name": "harmonic phonons by finite displacements in r²SCAN", "program": "The DFT code for the forces and phonopy 4.13 for the interpolation, with our own scripts for the force constants and sums", "known_error": "In our tests of r²SCAN on insulators without moments, the highest optical frequency at Γ, without any longitudinal shift, was typically 1.3% from the measured one (91 crystals) and the entropy at 298 K 1.2% (62), with nine in ten within about 6 and 4%, but one soft polar mode was 30% too low."}, "notes": ["The force constants are from frozen waves at 4 distinct wavevectors, on a superlattice that is at least 13 Å across.", "The LO–TO splitting is from Born charges and ε∞ found by perturbation theory with r²SCAN.", "The optical frequencies at Γ are without the shift of the longitudinal modes.", "The sums over the modes are given whether or not the crystal survives to each temperature, and leave out anharmonicity and thermal expansion.", "An instability between the calculated wavevectors could be missed, as could a weak one to a uniform strain.", "The Debye temperature is that of a Debye spectrum with the same mean frequency, and can lie far from the usual one, which rests on the sound waves.", "The dispersion's lines are in the reciprocal axes of the conventional cell, and run from Γ up to the wave that doubles the primitive cell. A point with * is interpolated, which is least sure for the lowest branches, and can make a real mode imaginary. At ζ = 0 the longitudinal modes have their shift for that direction.", "Wavevectors q are in the reciprocal axes of the conventional cell. After ≡ comes the shortest equivalent one.", "The remaining notes are on the crystal's structure and ground state.", "The gap in r²SCAN is typically 20 to 30% too narrow, by our tests."], "structure": {"cell": {"a": 10.799, "c": 6.58}, "sites": [["Zn", "9b", 0.1115, 0.8885, 0], ["Ga", "3a", 0, 0, 0.4594], ["B", "18c", 0.0835, 0.4147, 0.2781], ["P", "3a", 0, 0, 0.1196], ["O", "9b", 0.0917, 0.9083, 0.5885], ["O", "9b", 0.1906, 0.8094, 0.1999], ["O", "18c", 0.0501, 0.3821, 0.494]], "relaxed_in": "r²SCAN", "starting_structure": "a calculated one from the Materials Project"}, "values": {"has_imaginary_modes": false, "highest_frequency_cm-1": 1173, "optical_frequencies_at_gamma_cm-1": [138, 141, 141, 148, 148, 155, 178, 178, 196, 196, 211, 245, 259, 272, 272, 295, 303, 303, 405, 405, 406, 410, 410, 412, 426, 437, 440, 440, 452, 458, 458, 611, 611, 649, 654, 654, 666, 689, 695, 695, 698, 718, 718, 774, 779, 779, 812, 812, 814, 835, 835, 916, 920, 925, 925, 967, 1013, 1013, 1042, 1042, 1064, 1072, 1083, 1083, 1097, 1097], "highest_longitudinal_frequency_at_gamma_cm-1": 1171, "frequencies_at_zone_boundary_cm-1": {"q = (0, 1/2, 1) ≡ (1/2, 1/2, 0)": [103, 111, 118, 128, 141, 147, 149, 160, 165, 177, 192, 202, 212, 235, 238, 247, 254, 263, 276, 324, 342, 350, 372, 385, 401, 408, 409, 421, 437, 473, 491, 505, 505, 522, 535, 555, 574, 583, 653, 666, 680, 686, 696, 719, 726, 738, 779, 786, 787, 840, 850, 850, 870, 905, 907, 916, 922, 946, 955, 972, 1011, 1032, 1044, 1072, 1075, 1096, 1099, 1115, 1158], "q = (1/2, 0, 1/2)": [106, 107, 119, 125, 144, 146, 149, 152, 173, 176, 182, 194, 220, 231, 238, 246, 265, 266, 278, 329, 340, 359, 380, 387, 395, 404, 412, 414, 440, 461, 491, 500, 518, 521, 540, 549, 571, 590, 653, 664, 677, 684, 704, 715, 716, 732, 776, 788, 796, 819, 835, 850, 878, 892, 911, 919, 920, 946, 976, 990, 1016, 1028, 1053, 1057, 1081, 1089, 1089, 1114, 1173], "q = (0, 0, 3/2) ≡ (0, 1, 1/2)": [111, 111, 123, 141, 141, 145, 146, 157, 157, 200, 200, 218, 221, 221, 247, 250, 250, 269, 336, 336, 358, 359, 359, 404, 404, 434, 435, 435, 439, 446, 446, 457, 469, 560, 563, 563, 577, 587, 587, 612, 612, 661, 661, 753, 761, 761, 777, 784, 840, 840, 885, 886, 886, 903, 903, 919, 923, 923, 967, 990, 1000, 1009, 1009, 1034, 1067, 1067, 1146, 1150, 1150]}, "dispersion_cm-1": {"(ζ, 0, 0)": {"ζ = 0": [0, 0, 0, 138, 141, 141, 148, 149, 155, 178, 180, 196, 211, 219, 245, 259, 272, 281, 295, 303, 303, 405, 406, 409, 410, 410, 412, 426, 437, 440, 440, 452, 458, 459, 611, 614, 649, 654, 656, 666, 689, 695, 698, 699, 718, 733, 774, 779, 782, 812, 814, 819, 835, 878, 916, 920, 925, 967, 972, 1013, 1033, 1042, 1064, 1069, 1072, 1083, 1091, 1097, 1148], "ζ = 3/4*": [104, 107, 121, 129, 139, 143, 151, 152, 167, 187, 188, 208, 212, 230, 239, 244, 247, 263, 294, 319, 336, 353, 372, 390, 402, 406, 408, 412, 438, 467, 497, 500, 507, 522, 544, 553, 577, 604, 622, 668, 671, 683, 705, 719, 724, 750, 768, 784, 812, 828, 845, 850, 872, 896, 914, 914, 919, 946, 958, 976, 1017, 1027, 1049, 1065, 1076, 1094, 1111, 1114, 1150], "ζ = 3/2": [103, 111, 118, 128, 141, 147, 149, 160, 165, 177, 192, 202, 212, 235, 238, 247, 254, 263, 276, 324, 342, 350, 372, 385, 401, 408, 409, 421, 437, 473, 491, 505, 505, 522, 535, 555, 574, 583, 653, 666, 680, 686, 696, 719, 726, 738, 779, 786, 787, 840, 850, 850, 870, 905, 907, 916, 922, 946, 955, 972, 1011, 1032, 1044, 1072, 1075, 1096, 1099, 1115, 1158]}, "(ζ, ζ, 0)": {"ζ = 0": [0, 0, 0, 138, 141, 141, 148, 149, 155, 178, 180, 196, 211, 219, 245, 259, 272, 281, 295, 303, 303, 405, 406, 409, 410, 410, 412, 426, 437, 440, 440, 452, 458, 459, 611, 614, 649, 654, 656, 666, 689, 695, 698, 699, 718, 733, 774, 779, 782, 812, 814, 819, 835, 878, 916, 920, 925, 967, 972, 1013, 1033, 1042, 1064, 1069, 1072, 1083, 1091, 1097, 1148], "ζ = 1/3*": [88, 91, 123, 134, 143, 147, 151, 157, 159, 171, 184, 200, 209, 216, 244, 254, 257, 264, 287, 317, 328, 360, 385, 393, 403, 407, 411, 424, 437, 454, 480, 489, 492, 504, 557, 567, 591, 610, 658, 671, 679, 689, 697, 716, 728, 733, 778, 780, 792, 825, 834, 851, 871, 884, 915, 917, 922, 944, 974, 980, 1016, 1023, 1058, 1066, 1080, 1092, 1098, 1112, 1155], "ζ = 1/2": [103, 111, 118, 128, 141, 147, 149, 160, 165, 177, 192, 202, 212, 235, 238, 247, 254, 263, 276, 324, 342, 350, 372, 385, 401, 408, 409, 421, 437, 473, 491, 505, 505, 522, 535, 555, 574, 583, 653, 666, 680, 686, 696, 719, 726, 738, 779, 786, 787, 840, 850, 850, 870, 905, 907, 916, 922, 946, 955, 972, 1011, 1032, 1044, 1072, 1075, 1096, 1099, 1115, 1158]}, "(0, 0, ζ)": {"ζ = 0": [0, 0, 0, 138, 141, 141, 148, 148, 155, 178, 178, 196, 196, 227, 250, 266, 272, 272, 295, 303, 303, 405, 405, 406, 410, 410, 412, 426, 440, 440, 444, 452, 458, 458, 611, 611, 653, 654, 654, 666, 695, 695, 696, 710, 718, 718, 774, 779, 779, 812, 812, 814, 835, 835, 916, 925, 925, 966, 1010, 1013, 1013, 1042, 1042, 1072, 1083, 1083, 1097, 1097, 1171], "ζ = 3/4*": [123, 123, 124, 124, 129, 134, 137, 137, 182, 186, 186, 224, 224, 225, 239, 239, 244, 277, 305, 305, 315, 365, 365, 390, 390, 392, 405, 405, 436, 482, 501, 501, 540, 545, 545, 556, 570, 614, 614, 614, 680, 680, 688, 731, 731, 776, 776, 776, 783, 832, 832, 863, 863, 872, 914, 914, 914, 961, 973, 973, 1027, 1027, 1066, 1066, 1083, 1098, 1098, 1101, 1149], "ζ = 3/2": [111, 111, 123, 141, 141, 145, 146, 157, 157, 200, 200, 218, 221, 221, 247, 250, 250, 269, 336, 336, 358, 359, 359, 404, 404, 434, 435, 435, 439, 446, 446, 457, 469, 560, 563, 563, 577, 587, 587, 612, 612, 661, 661, 753, 761, 761, 777, 784, 840, 840, 885, 886, 886, 903, 903, 919, 923, 923, 967, 990, 1000, 1009, 1009, 1034, 1067, 1067, 1146, 1150, 1150]}}, "density_of_states": {"bin_width_cm-1": 100, "percent_of_modes": [1, 15, 11, 8, 12, 8, 8, 8, 8, 9, 9, 4]}, "mean_frequency_cm-1": 575, "mean_frequency_by_element_cm-1": {"Zn": 189, "Ga": 224, "B": 832, "P": 354, "O": 590}, "debye_temperature_of_the_mean_frequency_K": 1102, "widest_gap_cm-1": 0, "zero_point_energy_meV_per_atom": 106.9, "vibrational_free_energy_meV_per_atom": {"50 K": 107, "100 K": 106, "200 K": 101, "298 K": 91, "600 K": 33, "1000 K": -93}, "vibrational_entropy_J_per_K_mol_atoms": {"50 K": 0.5, "100 K": 2.4, "200 K": 7.3, "298 K": 12.1, "600 K": 24.5, "1000 K": 35.8}, "isochoric_heat_capacity_J_per_K_mol_atoms": {"50 K": 1.4, "100 K": 4.6, "200 K": 9.9, "298 K": 14.2, "600 K": 20.7, "1000 K": 23.2}, "isochoric_specific_heat_at_298_K_J_per_g_K": 0.588, "mean_on_site_force_constant_N_per_m": {"Zn": 181, "Ga": 280, "B": 482, "P": 256, "O": 398}, "rms_displacement_along_one_axis_at_298_K_Å": {"Zn": 0.073, "Ga": 0.064, "B": 0.061, "P": 0.071, "O": 0.066}, "rms_displacement_along_one_axis_at_0_K_Å": {"Zn": 0.041, "Ga": 0.037, "B": 0.048, "P": 0.045, "O": 0.049}, "rms_displacement_by_axis_at_298_K_Å": {"Zn": {"c": 0.072, "perpendicular to c": 0.073}, "Ga": {"c": 0.063, "perpendicular to c": 0.064}, "B": {"c": 0.06, "perpendicular to c": 0.061}, "P": {"c": 0.067, "perpendicular to c": 0.073}, "O": {"c": 0.066, "perpendicular to c": 0.066}}}, "ground_state": {"method": "r²SCAN", "program": "dft", "energy_above_hull_meV_per_atom": 0, "magnetic_order": "none"}, "notes_on_the_results": {"notes": ["The zone's boundary is listed only where a wave doubles the cell. The softest mode there has 62% of its kinetic energy on Zn, 16% on P and 16% on O, and moves the atoms mostly perpendicular to c.", "The spectrum has no gap wider than 6 cm⁻¹."]}, "run_times": {"this_property": ["r²SCAN single point (23 atoms, 4×4×4 k-mesh): 18 s on 4 vCPUs (AMD EPYC).", "r²SCAN single point, 116 runs: from 9 s (23 atoms, 4×4×4 k-mesh) to 27 s (46 atoms, 32 k-points) on 16 vCPUs, summing to 31 min.", "r²SCAN DFPT permittivity and Born charges with their ground state (23 atoms, 54 k-points, further k-points of its own for the field's response): 13 s on 16 vCPUs (AMD EPYC).", "phonopy, phonon spectrum and thermal properties from given force constants (23 atoms): 11 s on 4 vCPUs (Intel Xeon).", "phonopy, phonon density of states from given force constants (23 atoms): 4 s on 4 vCPUs (Intel Xeon).", "phonopy, phonon dispersion from given force constants (23 atoms): 2 s on 4 vCPUs (Intel Xeon).", "Together these used 8.4 vCPU-hours."]}}